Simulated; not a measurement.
{"formula": "Fe2RhAu", "space_group": "I4/mmm", "property": "magnetocrystalline anisotropy and orbital moments", "method": {"name": "r²SCAN with spin–orbit coupling, in the projected form, by second variation, summed by tetrahedra", "program": "dft", "known_error": "On 20 ferromagnetic metals in our tests, given their measured structures and orders, it had the measured easy direction for 16 and the anisotropy constant within a factor of two for 10, but another order can reverse its sign. r²SCAN has no unique form for spins that can tilt. On 60 random magnets with small cells, in the DFT code but with smearing, older PAW data and coarser k-meshes, the spin–orbit part in its multicollinear form, which we trust less, differed from the projected form's by a median of 21%, and had the other sign for 6. In the projected form, second variation came within 10% of self-consistent runs for 56 of the 58 of those that had both."}, "notes": ["The anisotropy field is 2K/M, the magnetic hardness is √(K/μ₀M²), and the bound on the energy product is for a coercivity as large as that field.", "With so heavy an element, second variation can be a third off a self-consistent result.", "The anisotropy is for 0 K, and includes the dipolar energy. We haven't tested the orbital moments against measurements.", "The remaining notes are on the crystal's structure and ground state.", "r²SCAN puts the magnetic metals Cr, Fe and Co too low in energy beside many of their compounds, so one that has been made can seem unstable, most of all where that element is among its competing phases.", "The magnetic orders were compared without spin–orbit coupling, which is strong on Rh, and can change which is lowest.", "r²SCAN can give a metal moments that are too large, or that the real one lacks, and can choose the wrong order."], "values": {"anisotropy_constant_MJ_per_m3": 1.38, "anisotropy_energy_meV_per_magnetic_atom": 0.24, "easy_axis": "c", "direction_is_clear_of_the_k_point_error": true, "anisotropy_field_T": 2.3, "magnetic_hardness_parameter": 0.88, "bound_on_the_energy_product_kJ_per_m3": 440, "spin_magnetisation_T": 1.49, "orbital_moments_μB": {"spins along c": {"Fe": 0.061, "Rh": 0.032, "Au": 0.051}, "spins along a": {"Fe": 0.054, "Rh": 0.048, "Au": 0.048}}}, "structure": {"cell": {"a": 3.884, "c": 7.434}, "sites": [["Fe", "4d", 0, 0.5, 0.25], ["Rh", "2a", 0, 0, 0], ["Au", "2b", 0, 0, 0.5]], "relaxed_in": "r²SCAN", "starting_structure": "a calculated one from the Alexandria database"}, "ground_state": {"method": "r²SCAN", "program": "dft", "energy_above_hull_meV_per_atom": 94, "magnetic_order": "ferromagnetic"}, "notes_on_the_results": {"notes": ["Spin–orbit coupling is added to the collinear state by second variation. In r²SCAN the spin moments within atomic spheres are Fe 3.25, Rh 0.83, Au 0.13 μB. The magnetic atoms are taken to be those of Fe.", "The easy axis is c. Spins at right angles to it, along a, cost 0.241 meV per magnetic atom more, so K = 1.38 MJ/m³, to within about 0.08 from the k-points and how they are summed.", "In meV per magnetic atom, the energy along a less that along c is made of +0.270 from spin–orbit coupling in second variation with smearing, +0.008 from removing the smearing and −0.036 from the dipolar fields between the atoms (without a sample's shape). Half the change in each element's spin–orbit energy is Fe +0.036, Rh +0.173, Au +0.019. That splits what two elements cause together equally between them, and would add up to the first part if second order were exact.", "Orbital moments are means over a site's atoms, projected on orthogonalised (Löwdin) atomic orbitals, in second variation, and positive where parallel to the atom's spin.", "The dipolar part is summed over the spin density of the run without spin–orbit coupling. It leaves out each atom's field on itself, taking an atom to be all the points that lie nearest to it. With touching spheres as the atoms, it would be −0.035 meV per magnetic atom, in place of −0.036.", "In its projected form, r²SCAN sees the spin density only along the direction that is being tested, so a tilt of the spins away from that direction has no exchange field.", "The finest k-mesh has 23,328 points. The directions' energies are summed on it by tetrahedra, which have no smearing but converge more slowly with the k-mesh. The density, the spin and orbital moments and the elements' shares have a Gaussian smearing of 0.1 eV. The PAW data and the cutoff, of 561 eV, are the defaults of the DFT code."]}, "run_times": {"this_property": ["r²SCAN single point (4 atoms, 864 k-points, spin-polarised): 15 s on 4 vCPUs (Intel Xeon).", "NumPy and SciPy, dipolar sum over the spin density: 2 s on 4 vCPUs (Intel Xeon).", "r²SCAN single point with force-theorem magnetic anisotropy, continued from the converged state, 2 runs (4 atoms, 864 k-points, spin-polarised): 2.1 min (6,912-point k-mesh for the non-self-consistent bands) and 3.0 min (23,328-point k-mesh for the non-self-consistent bands) on 4 vCPUs (Intel Xeon).", "Together these used 21 vCPU-minutes."]}}